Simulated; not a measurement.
{"formula": "Pd5Pt3", "space_group": "R-3m", "property": "optical response and colour of a metal", "method": {"name": "r²SCAN", "program": "dft", "known_error": "In our tests on 21 metals, its reflectance near 633 nm missed the measured one by 4 percentage points in the median, but by 19 to 28 in copper, TiN and AuAl₂, and in an earlier test by 38 in VN."}, "notes": ["The spectrum is that of independent particles, without local fields or spin–orbit coupling. The free electrons' damping isn't calculated, but taken as 0.1 eV. The transitions between bands are smeared by 0.1 eV, and their lifetimes, which would smooth peaks and dips, are left out.", "A reflectance is a flat surface's at normal incidence, and the colour is that of its mirror reflection in daylight. They and ε are means over polarisations. The film is free-standing and has that mean ε, and the sunlight is AM1.5G. The sphere is far smaller than the wavelength, and a value for a range is a mean over photon energy.", "These are the figures of the magnetic order that is given, and can change much with that order. The plasma energy and colour can be far off if the moments are false.", "The lowest plasmon is taken as the first energy at which ε₁ rises through zero with an ε₂ under 2, or under 5 if that zero is sharp."], "caution": "The crystal's structure or ground state is in some doubt; see the notes after the results.", "structure": {"cell": {"a": 5.535, "c": 13.616}, "sites": [["Pd", "3a", 0, 0, 0], ["Pd", "3b", 0, 0, 0.5], ["Pd", "9d", 0.5, 0, 0.5], ["Pt", "9e", 0.5, 0, 0]], "relaxed_in": "r²SCAN", "starting_structure": "a calculated one from the Alexandria database"}, "values": {"unscreened_plasma_energy_of_free_electrons_eV": 6.66, "least_unscreened_plasma_energy_over_polarisations_eV": 6.44, "polarisation_of_plasmon_and_onset": "none, as they are those of the mean ε", "lowest_plasmon_eV": null, "interband_onset_eV": null, "reflectance_percent": {"450 nm": 70, "550 nm": 74, "633 nm": 77, "650 nm": 78}, "permittivity_at_633_nm": {"ε1": -21, "ε2": 19}, "interband_ε2": {"0.5 eV": 112, "0.75 eV": 63, "1 eV": 48, "1.25 eV": 38, "1.5 eV": 28, "2 eV": 18, "3 eV": 10, "5 eV": 4.2}, "plasmonic_quality_−ε1/ε2_at_633_nm": 1.1, "colour_CIELAB": {"L*": 89, "a*": 1, "b*": 3, "C*": 3}, "sunlight_absorbed_by_an_opaque_piece_percent": 21, "daylight_through_a_10_nm_film_percent": 20, "width_of_hyperbolic_range_eV": 0.0, "absorption_of_a_small_sphere_in_water_um2_per_um3": {"400 to 700 nm": 12, "700 to 1350 nm": 2.1}, "mean_interband_ε2_from_800_to_2500_nm": 52}, "ground_state": {"method": "r²SCAN", "program": "dft", "energy_above_hull_meV_per_atom": 0, "magnetic_order": "ferromagnetic", "kind_of_order_is_decided_in_this_method": false}, "notes_on_the_results": {"notes": ["The free electrons' plasma energy is 6.66 eV (6.8 across c and 6.4 along c). The mean ε₁ first rises through zero at 7.51 eV, but with an ε₂ of 2.6 that is too damped to count as a plasmon. With such a loss a zero counts only if its width is under a fifth of its energy, and this one's width is 5.06 eV. The mean ε has no plasmon up to 24 eV.", "The mean ε₂ of the transitions between bands is already over 1 at 0.3 eV, the lowest energy that is looked at, so no onset is given.", "The absorption of a small sphere of it in water has no strong, clear peak between 0.5 and 5 eV, but rises to 123 μm² per μm³ by 5 eV. The sphere's plasmon needs ε₁ near −3.5 and a small ε₂.", "From 7.45 eV to 7.55 eV, ε₁ is negative for one polarisation and positive for another. But to count as hyperbolic it has to be larger in size than ε₂ in both, and no such range is 0.05 eV wide. Within that stretch it comes nearest at 7.49 eV, where ε is −0.06 + 2.6i across c and 0.06 + 2.5i along c.", "The remaining notes are on the crystal's structure and ground state.", "The magnetic order is undecided, since the lowest states are too close to rank with confidence. DFT often gives a metal weak moments that the real one lacks, so this one's may not be real.", "Spin–orbit coupling takes the ground state's largest spin moment from 0.38 to 0.23 μB."]}, "run_times": {"this_property": ["r²SCAN single point with independent-particle optics (8 atoms, 9×9×9 k-mesh, 78 empty bands, spin-polarised): 42 min on 16 vCPUs (AMD EPYC)."]}}